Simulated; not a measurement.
{"material": "amorphous SiO₂/largely crystalline HfO₂ with an oxide layer of 50% Be and 50% Mg", "family": "dipole layers between amorphous silica and largely crystalline hafnia", "design": {"dopant": "Mg", "codopant": "Be", "share": 50}, "added_cations_1e14_per_cm2": {"Be": 3.63, "Mg": 3.63}, "method": "Learned potentials made this structure. NEP89 quenched the two films, and PET-MAD relaxed them, and then, with every mass set to 25 u, melted the middle of the stack at 5000 K, held it at 3200 K for 4.5 ps, cooled it to 1400 K in 9 ps and then to 100 K, and relaxed it. r²SCAN at 500 eV (PAW, Γ point, dipole correction) then relaxed it for up to 12 steps, towards 0.12 eV/Å. Atoms tagged 0 stayed where the potentials put them, and those tagged 2 moved as one body. The undoped stacks' and crystalline oxides' values were calculated beforehand in the DFT code, with the same PAW files. A threshold shift is the vacuum step of a blank, which is the same stack with a layer of HfO₂, less this stack's.", "check_against_measurements": "This method missed its check: for six elements, differences between mean shifts were 0.32 V off, where 0.25 was allowed and predicting no change gives 0.44. That supports a large change's direction, and not its size. The other quantities are unchecked. No measured shift was compared for Be.", "limits": "There is no silicon channel, gate metal or fixed charge, and the layer was put at the interface by hand. The potentials have no explicit long-range electrostatics. PET-MAD's energies favour large dipoles more than r²SCAN's do, so it probably exaggerates differences between layers. The slab's free faces can set its gap. The melt's height is fixed by an assumed volume for each oxide, which the added thickness mostly repeats.", "note": "This is one small glass. Its step scatters from glass to glass by 0.6 to 1.2 V, depending on the layer, so only the mean of many is a prediction. A state's shares are as the DFT code divides it among the atoms, and another division would give other shares.", "zero_of_the_shifts": "The blank only adds HfO₂ to HfO₂, which should shift nothing, yet its vacuum step lies 0.26 ± 0.05 V from that of the stack with no layer, for an unknown cause. So the zero of these shifts is unsure by about that much, and those from the blank were mostly more negative than the measured ones. This layer's mean shift is negative from the blank and positive from the stack with no layer, so the calculation doesn't show which way it moves a threshold.", "threshold_shift_of_all_cells_V": {"mean": -0.134, "standard_error": 0.073, "cells": 125, "mean_from_the_stack_with_no_layer": 0.137}, "r2SCAN": {"vacuum_step_hafnia_less_silica_eV": -1.513, "slab_gap_eV": 4.243, "highest_filled_state_shares": {"O": 0.96, "Si": 0.0, "Hf": 0.04, "Be": 0.0, "Mg": 0.0}, "lowest_empty_state_shares": {"O": 0.44, "Si": 0.0, "Hf": 0.56, "Be": 0.0, "Mg": 0.0}, "threshold_shift_V": -0.08, "largest_force_left_eV_per_angstrom": 0.078, "dopants": {"Be": {"effective_coordination_number": 3.42, "oxygen_bond_angstrom": 1.587, "share_of_its_oxygens_on_Si": 0.46, "share_of_its_oxygens_on_Hf": 0.46}, "Mg": {"effective_coordination_number": 4.14, "oxygen_bond_angstrom": 2.016, "share_of_its_oxygens_on_Si": 0.58, "share_of_its_oxygens_on_Hf": 0.42}}, "Si_O_Si_bridges": 41, "oxygens_on_one_Si": 14, "O_O_bonds": 0}, "structure_from_the_learned_potentials": {"cell_angstrom": [10.5, 10.5, 28.0], "elements": "O O O Si O Si O Si O O O Si Si O Si O Si O O Si O O O Si Si O O O Si Si O Si O Si O Si O Si O Si O O Si O Si O O O O Si O O O O O O O O O O Si O Si O Si O O O O O Si O O O O O Hf O Hf Hf Hf Hf O O O O Hf O O Hf O O Hf O O Hf O O Hf O O O Hf O O O O Hf O Hf Hf O O O Hf O Hf O Hf O Hf O O Hf O O O O O O O O O O Hf Hf O Hf O Hf O O Hf O Be Mg O Be Be O Be Mg O O O O Mg O Mg O", "tags": "0001011001011100000101101101110001101010100110110100101011000011010100011111211122112121222222122211211121212212221112121112222121121121221221121111111111111111", "positions_angstrom": [[5.747, 2.725, 7.687], [1.735, 3.892, 5.719], [0.318, 4.396, 7.865], [6.235, 3.109, 9.169], [6.294, 5.914, 7.548], [2.264, 6.914, 13.502], [1.672, 4.27, 10.136], [0.259, 4.372, 6.238], [9.318, 0.576, 5.457], [5.679, 4.92, 12.443], [5.131, 6.697, 5.452], [9.706, 9.701, 10.806], [0.508, 5.064, 9.322], [3.234, 3.925, 12.091], [8.843, 1.992, 6.117], [10.344, 5.91, 5.835], [7.461, 5.685, 8.65], [9.013, 8.357, 6.097], [1.593, 8.544, 7.821], [6.865, 8.102, 10.519], [6.5, 4.325, 5.496], [5.8, 8.828, 9.543], [10.075, 9.737, 12.387], [5.953, 2.95, 6.098], [1.555, 8.066, 9.348], [6.218, 7.937, 12.006], [3.918, 0.04, 8.684], [9.72, 5.036, 10.323], [9.491, 4.759, 11.958], [4.285, 8.956, 9.01], [9.634, 3.344, 5.627], [9.035, 6.769, 6.299], [1.346, 0.962, 8.49], [8.607, 1.37, 15.996], [5.188, 2.307, 12.215], [6.416, 5.857, 5.918], [0.44, 8.816, 10.214], [2.049, 9.017, 6.338], [6.595, 1.766, 9.978], [10.226, 0.905, 8.52], [7.166, 6.593, 9.958], [4.352, 7.884, 7.79], [3.193, 3.701, 6.447], [1.129, 6.537, 9.201], [4.8, 3.845, 11.66], [0.735, 9.336, 5.481], [3.051, 8.403, 9.962], [3.551, 7.802, 13.225], [9.304, 1.963, 7.686], [6.222, 1.212, 11.448], [8.743, 6.346, 7.872], [9.842, 10.011, 7.794], [7.351, 7.818, 16.634], [4.4, 3.028, 5.534], [8.267, 8.952, 10.588], [3.531, 5.275, 6.928], [5.075, 3.852, 10.059], [1.906, 6.229, 12.055], [7.236, 1.981, 5.782], [2.794, 10.474, 6.446], [9.833, 9.723, 6.193], [7.792, 6.409, 5.344], [1.832, 4.631, 11.709], [4.718, 3.562, 14.522], [3.943, 6.858, 6.554], [9.758, 0.671, 10.07], [7.516, 4.09, 8.966], [9.041, 6.178, 12.638], [2.828, 7.73, 5.741], [3.059, 2.506, 7.569], [2.815, 0.906, 7.799], [7.56, 1.092, 12.33], [9.61, 8.377, 18.9], [2.098, 5.649, 18.703], [4.583, 10.226, 18.115], [8.698, 1.792, 14.425], [0.584, 5.505, 22.226], [7.293, 5.438, 17.719], [8.965, 7.052, 17.552], [0.848, 9.41, 18.413], [2.335, 8.169, 21.121], [7.582, 5.506, 22.226], [8.085, 10.345, 15.907], [2.618, 3.108, 19.018], [7.584, 6.758, 20.642], [4.772, 7.031, 18.27], [9.333, 8.169, 21.124], [3.237, 0.085, 13.235], [7.581, 4.034, 20.838], [5.83, 2.918, 21.128], [0.582, 9.284, 20.838], [9.331, 4.358, 22.653], [7.584, 0.253, 22.232], [7.581, 1.507, 20.65], [2.369, 8.482, 19.106], [0.583, 0.252, 22.232], [5.837, 9.606, 22.654], [2.333, 4.356, 22.656], [3.904, 5.238, 18.903], [10.02, 1.452, 16.788], [7.586, 9.286, 20.835], [5.599, 2.999, 18.928], [7.507, 3.568, 18.302], [0.472, 4.188, 12.474], [5.828, 1.55, 22.604], [7.969, 8.46, 14.08], [2.331, 6.798, 22.594], [0.702, 4.205, 18.433], [5.833, 6.801, 22.596], [4.082, 5.505, 22.224], [4.831, 9.269, 13.019], [4.079, 4.032, 20.836], [9.331, 9.604, 22.656], [9.334, 1.548, 22.604], [4.208, 1.588, 14.247], [5.637, 0.136, 14.264], [1.387, 1.425, 16.13], [2.33, 1.546, 22.607], [5.842, 6.52, 16.475], [5.83, 4.36, 22.65], [2.998, 4.113, 15.53], [9.792, 8.188, 16.083], [2.282, 2.394, 14.493], [2.331, 2.915, 21.131], [0.582, 6.757, 20.641], [4.083, 6.758, 20.641], [2.335, 9.603, 22.651], [10.106, 5.496, 17.482], [9.335, 6.799, 22.598], [4.642, 7.995, 15.823], [1.427, 3.51, 16.689], [0.582, 1.505, 20.649], [1.93, 0.617, 17.966], [0.929, 10.298, 15.107], [9.331, 2.917, 21.13], [3.733, 8.593, 17.46], [4.08, 1.506, 20.649], [5.836, 8.169, 21.122], [6.347, 5.737, 14.734], [4.085, 0.253, 22.232], [4.087, 9.285, 20.838], [9.372, 3.314, 19.012], [3.938, 1.557, 18.369], [0.583, 4.032, 20.839], [8.356, 2.3, 13.012], [9.678, 7.927, 13.297], [1.064, 7.952, 13.987], [8.25, 8.774, 15.64], [5.621, 4.674, 13.952], [2.475, 5.728, 14.588], [0.754, 8.723, 15.538], [1.37, 9.97, 13.259], [7.588, 2.399, 16.768], [5.358, 10.382, 11.462], [1.745, 8.59, 16.786], [8.443, 3.612, 12.294], [7.679, 10.436, 13.934], [4.295, 4.866, 16.941], [7.171, 6.684, 13.212], [3.769, 1.793, 16.362]]}, "structure_after_r2SCAN": {"cell_angstrom": [10.5, 10.5, 28.0], "elements": "O O O Si O Si O Si O O O Si Si O Si O Si O O Si O O O Si Si O O O Si Si O Si O Si O Si O Si O Si O O Si O Si O O O O Si O O O O O O O O O O Si O Si O Si O O O O O Si O O O O O Hf O Hf Hf Hf Hf O O O O Hf O O Hf O O Hf O O Hf O O Hf O O O Hf O O O O Hf O Hf Hf O O O Hf O Hf O Hf O Hf O O Hf O O O O O O O O O O Hf Hf O Hf O Hf O O Hf O Be Mg O Be Be O Be Mg O O O O Mg O Mg O", "tags": "0001011001011100000101101101110001101010100110110100101011000011010100011111211122112121222222122211211121212212221112121112222121121121221221121111111111111111", "positions_angstrom": [[5.747, 2.725, 7.687], [1.735, 3.892, 5.719], [0.318, 4.396, 7.865], [6.258, 3.085, 9.166], [6.294, 5.914, 7.548], [2.451, 6.86, 13.512], [1.76, 4.255, 10.124], [0.259, 4.372, 6.238], [9.318, 0.576, 5.457], [5.754, 4.907, 12.418], [5.131, 6.697, 5.452], [9.762, 9.701, 10.82], [0.576, 5.036, 9.323], [3.315, 3.844, 12.1], [8.843, 1.992, 6.117], [10.344, 5.91, 5.835], [7.461, 5.685, 8.65], [9.013, 8.357, 6.097], [1.593, 8.544, 7.821], [6.919, 8.105, 10.525], [6.5, 4.325, 5.496], [5.808, 8.798, 9.567], [10.194, 9.731, 12.393], [5.953, 2.95, 6.098], [1.577, 8.05, 9.34], [6.367, 7.926, 12.047], [3.918, 0.04, 8.684], [9.793, 4.985, 10.324], [9.6, 4.719, 11.957], [4.299, 8.954, 9.012], [9.634, 3.344, 5.627], [9.035, 6.769, 6.299], [1.346, 0.962, 8.49], [8.832, 1.355, 15.968], [5.324, 2.278, 12.224], [6.416, 5.857, 5.918], [0.449, 8.784, 10.199], [2.049, 9.017, 6.338], [6.653, 1.737, 9.957], [10.226, 0.905, 8.52], [7.205, 6.596, 9.962], [4.352, 7.884, 7.79], [3.193, 3.701, 6.447], [1.181, 6.515, 9.198], [4.881, 3.806, 11.672], [0.735, 9.336, 5.481], [3.064, 8.401, 9.961], [3.745, 7.73, 13.218], [9.304, 1.963, 7.686], [6.336, 1.177, 11.44], [8.743, 6.346, 7.872], [9.842, 10.011, 7.794], [7.64, 7.765, 16.655], [4.4, 3.028, 5.534], [8.312, 8.972, 10.591], [3.531, 5.275, 6.928], [5.1, 3.804, 10.064], [2.035, 6.169, 12.084], [7.236, 1.981, 5.782], [2.794, 10.474, 6.446], [9.833, 9.723, 6.193], [7.792, 6.409, 5.344], [1.934, 4.579, 11.705], [4.934, 3.534, 14.513], [3.943, 6.858, 6.554], [9.795, 0.667, 10.078], [7.516, 4.09, 8.966], [9.211, 6.154, 12.632], [2.828, 7.73, 5.741], [3.059, 2.506, 7.569], [2.815, 0.906, 7.799], [7.691, 1.06, 12.299], [9.94, 8.28, 18.934], [2.494, 5.546, 18.78], [4.878, 10.144, 18.104], [8.825, 1.775, 14.394], [0.945, 5.38, 22.243], [7.63, 5.363, 17.712], [9.263, 6.995, 17.574], [1.189, 9.288, 18.439], [2.696, 8.045, 21.138], [7.944, 5.381, 22.243], [8.364, 10.312, 15.906], [2.956, 2.992, 19.046], [7.946, 6.633, 20.659], [5.12, 6.954, 18.277], [9.694, 8.044, 21.141], [3.42, 0.038, 13.298], [7.943, 3.909, 20.855], [6.192, 2.794, 21.145], [0.944, 9.16, 20.855], [9.693, 4.233, 22.67], [7.946, 0.129, 22.249], [7.942, 1.383, 20.667], [2.725, 8.388, 19.121], [0.944, 0.128, 22.249], [6.199, 9.482, 22.67], [2.694, 4.231, 22.673], [4.293, 5.124, 18.922], [10.269, 1.528, 16.688], [7.947, 9.162, 20.852], [5.927, 2.958, 18.948], [7.846, 3.509, 18.336], [0.573, 4.123, 12.459], [6.189, 1.425, 22.622], [8.209, 8.412, 14.11], [2.693, 6.673, 22.611], [1.043, 4.161, 18.503], [6.194, 6.676, 22.613], [4.443, 5.381, 22.241], [4.996, 9.23, 13.074], [4.441, 3.908, 20.853], [9.692, 9.48, 22.673], [9.696, 1.423, 22.622], [4.428, 1.56, 14.262], [5.848, 0.092, 14.285], [1.65, 1.386, 16.165], [2.692, 1.421, 22.624], [6.162, 6.444, 16.467], [6.192, 4.235, 22.667], [3.257, 4.098, 15.567], [10.072, 8.152, 16.122], [2.524, 2.364, 14.545], [2.692, 2.791, 21.148], [0.944, 6.632, 20.658], [4.445, 6.634, 20.658], [2.697, 9.479, 22.668], [10.465, 5.481, 17.586], [9.697, 6.674, 22.615], [4.946, 7.906, 15.81], [1.741, 3.469, 16.758], [0.944, 1.381, 20.666], [2.192, 0.528, 17.978], [1.181, 10.246, 15.156], [9.692, 2.793, 21.147], [4.055, 8.493, 17.465], [4.441, 1.382, 20.666], [6.197, 8.045, 21.139], [6.604, 5.66, 14.709], [4.446, 0.128, 22.248], [4.449, 9.161, 20.855], [9.713, 3.226, 19.03], [4.258, 1.478, 18.364], [0.944, 3.908, 20.856], [8.459, 2.272, 12.989], [9.895, 7.881, 13.289], [1.27, 7.924, 13.986], [8.522, 8.732, 15.666], [5.83, 4.636, 13.919], [2.676, 5.697, 14.619], [1.021, 8.674, 15.567], [1.528, 9.964, 13.281], [7.828, 2.346, 16.802], [5.473, 10.347, 11.494], [2.061, 8.494, 16.788], [8.524, 3.603, 12.307], [7.893, 10.39, 13.926], [4.606, 4.821, 16.934], [7.376, 6.686, 13.226], [4.052, 1.742, 16.38]]}, "run_times": ["melt and quench of 2 cells with the learned potential PET-MAD, 64 runs (160 atoms): 2,148 to 7,943 s each on 4 vCPUs (AMD EPYC, Intel Xeon).", "r²SCAN relaxation, 126 runs (160 atoms): 101 to 791 s each on 16 vCPUs (AMD EPYC, Intel Xeon).", "HSE06 single point, 4 runs (160 atoms): 426 to 880 s each on 16 vCPUs (AMD EPYC, Intel Xeon)."]}